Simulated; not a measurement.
{"subject": "Diffusion of one Pt adatom at a close-packed step of Nb(110)", "series": ["Adatoms at a close-packed step of Nb(110), in which the adatom changes", "Pt adatoms at a close-packed step of metals' bcc (110) faces, in which the substrate's metal changes"], "substrate": "The cell has Nb₈₀ and one adatom, in 11.33 × 12.24 Å at 90°, and is 25.0 Å high. It was cut from the bcc crystal (a = 3.271 Å in PBEsol), with close-packed rows along x, and its lowest 40 atoms are held. The slab is the vicinal (5 4 1) face, whose straight steps have no kinks and lie only four or five rows apart. The clean slab was relaxed in each semilocal method, also from one random shake, which found nothing lower by over 0.02 eV. No other reconstruction was tried, whatever the real face does.", "method": {"PBEsol": "Plane-wave PAW in the DFT code, with a cutoff of 420 eV (the middle of a smooth one), 3 × 3 k-points centred on Γ, Gaussian smearing of 0.15 eV extrapolated to zero, and a dipole correction. Sites and saddles were run without spin, unless a test of each found a lower magnetic state. Each site and saddle is converged to 0.03 eV/Å on DFT's own forces, and each saddle's DFT curvature along its path is negative or nearly zero, unless a doubt says otherwise. Forces had an SCF tolerance of 1e-6 eV an atom, which is looser than the default. Each energy had the default, and the program's search for lower electronic states. In a magnetic slab that search keeps the order of the slab's moments.", "r²SCAN+rVV10": "Converged in the same way at its own lattice constant (+0.7%), with a cutoff of 570 eV. Its points began at PBEsol's, and it had no search of its own for other sites or paths.", "RPBE": "Converged in the same way at its own lattice constant (+1.8%), with a cutoff of 420 eV. Its points began at PBEsol's, and it had no search of its own for other sites or paths.", "search": "The learned potential PET-MAD-S v1.6.0 and then PET-OMAD-S v1.0.0, corrected to this case's 38 PBEsol points, proposed the structures. From 26 unlike places it found 4 sites and traced 5 paths between sites, and 2 exchanges with one surface atom, of which DFT followed the lowest if it came within about 0.6 eV of the hops. Every energy here is DFT's, but which sites a saddle joins, and the stability of each point in other directions, rest on that corrected potential.", "left_out": "The energies have no zero-point or thermal part, and no spin–orbit coupling. The cell is neutral, and the surface has no defects but those named."}, "known_errors": ["Against 5 measured barriers along steps, r²SCAN+rVV10's median error is 35% (0.27 eV), and against 10 measured Ehrlich–Schwoebel barriers it is 0.15 eV (120% of their mean size), with 0.68 eV the worst. PBEsol's are 39% and 136%, and RPBE's 30% and 98%. Always guessing the median measured value would err by 18% and 0.05 eV (44%), so both miss our marks. It was noticed afterwards that one measured descent probably counts from a trap at the step's brink. Counted so, r²SCAN+rVV10's median error falls to 0.10 eV (85%), which still misses. Real steps have kinks, at which descent can be easier. On flat faces, mostly of metals, r²SCAN+rVV10's barriers have a median error of 26% against 87 measurements, which misses our mark of 20%.", "Against 26 measured adsorption energies of metal atoms, nearly all on metals, r²SCAN+rVV10's median error is 26% (0.53 eV; always guessing the measured median gives 15%), and it binds too strongly in 21. That misses our mark of 10%.", "A harder search from other starts, begun on another potential, was made for 7 random cases of this sort (1 slower one had not ended, and may do worse). It changed none of 27 barriers by over 0.03 eV, and 1 more had a value in only one of the searches. Rearranged structures are only met by chance, and it met one over 0.1 eV below the usual search's lowest in none of those cases.", "In 4 random cases at steps, one more layer with a finer k-mesh and more vacuum changed barriers by a mean of 0.02 eV (4% of their mean size) and at most 0.05 eV, and adsorption energies by a mean of 0.01 eV (1% or less of their mean size) and at most 0.01 eV. It changed one case's Ehrlich–Schwoebel barriers by more, from +0.09 to -0.06 eV by a hop, and from -0.07 to -0.16 by exchange. Wider terraces weren't tried. "], "meanings": "An adsorption energy is from the clean slab and the free atom, and is negative where the atom binds. The terrace's hop runs along the step, between the first and second rows behind the edge's own. A barrier for descending counts from the lowest site at the brink, or from the terrace's if the brink has none. An Ehrlich–Schwoebel barrier is the descent's saddle less that of the terrace's hop. In an exchange the adatom takes the place of an atom of the edge, and pushes it out to the step's foot. Exchange on the terrace and along the foot isn't covered, though on some (100) faces it is the terrace's easier move.", "doubts": ["Some of these results are doubtful; see the notes after them."], "energies_eV": {"barrier for hopping on the terrace": {"PBEsol": 0.561, "r²SCAN+rVV10": 0.558, "RPBE": 0.511}, "barrier for hopping along the step's foot": {"PBEsol": 0.556, "r²SCAN+rVV10": 0.544, "RPBE": 0.503}, "barrier for descending by a hop": {"PBEsol": 1.098, "r²SCAN+rVV10": 1.088, "RPBE": 0.906}, "Ehrlich–Schwoebel barrier, by a hop": {"PBEsol": 0.674, "r²SCAN+rVV10": 0.705, "RPBE": 0.523}, "barrier for descending by exchange": {"PBEsol": 0.592, "r²SCAN+rVV10": 0.557, "RPBE": 0.737}, "Ehrlich–Schwoebel barrier, by exchange": {"PBEsol": 0.168, "r²SCAN+rVV10": 0.174, "RPBE": 0.353}, "energy at the step's foot, from the terrace": {"PBEsol": -0.6, "r²SCAN+rVV10": -0.556, "RPBE": -0.39}, "adsorption energy at the step's foot": {"PBEsol": -7.79, "r²SCAN+rVV10": -7.61, "RPBE": -6.461}}, "agreement_between_methods": ["The barrier for hopping along the step's foot spans 0.053 eV among these 3 methods, or 10% of their mean size.", "The adsorption energy at the step's foot spans 1.329 eV among these 3 methods, or 18% of their mean size.", "Of descent by a hop and descent by exchange, descent by exchange is lower in PBEsol, r²SCAN+rVV10 and RPBE.", "They agree on the sign of each energy that more than one of them gives."], "rates_per_second": {"about": "At 25, 100, 250 and 400 °C, for crossing one copy of that saddle from the site that its barrier counts from, by transition-state theory with no tunnelling or recrossing. Every method takes PBEsol's prefactors, which treat the adatom alone, on a held slab, as a quantum harmonic oscillator. The prefactors haven't been checked against measurements, and an error of 0.1 eV in a barrier changes a rate 49-fold at 25 °C and 5.6-fold at 400 °C.", "hopping on the terrace": {"prefactor": "1.1e12, 1.1e12, 1.1e12, 1.1e12 (from vibrations of 1.1, 2.6 and 4.2 THz at the site, and 2.6 and 4.3 THz across the saddle)", "PBEsol": "3.7e2, 3.0e4, 4.5e6, 7.1e7", "r²SCAN+rVV10": "4.2e2, 3.3e4, 4.8e6, 7.5e7", "RPBE": "2.6e3, 1.4e5, 1.4e7, 1.7e8", "fastest_over_slowest": "7, 4.7, 3, 2.4"}, "hopping along the step's foot": {"prefactor": "1.7e12, 1.7e12, 1.7e12, 1.7e12 (from vibrations of 1.8, 2.2 and 3.9 THz at the site, and 2.4 and 3.9 THz across the saddle)", "PBEsol": "6.6e2, 5.1e4, 7.3e6, 1.1e8", "r²SCAN+rVV10": "1.1e3, 7.4e4, 9.5e6, 1.4e8", "RPBE": "5.2e3, 2.7e5, 2.4e7, 2.8e8", "fastest_over_slowest": "7.9, 5.2, 3.2, 2.5"}, "descending by a hop": {"prefactor": "1.2e12, 1.2e12, 1.2e12, 1.2e12 (from vibrations of 1.2, 2.5 and 4.2 THz at the site, and 2.4 and 4.3 THz across the saddle)", "PBEsol": "3.2e-7, 1.7e-3, 3.1e1, 7.0e3", "r²SCAN+rVV10": "4.8e-7, 2.4e-3, 3.9e1, 8.4e3", "RPBE": "5.7e-4, 6.8e-1, 2.2e3, 1.9e5", "fastest_over_slowest": "1.8e3, 3.9e2, 71, 27"}, "descending by exchange": {"prefactor": "1.1e12, 1.1e12, 1.1e12, 1.1e12 (assumed to be that for hopping on the terrace, so these rates may be tenfold off or more)", "PBEsol": "1.1e2, 1.1e4, 2.2e6, 4.2e7", "r²SCAN+rVV10": "4.4e2, 3.4e4, 4.9e6, 7.6e7", "RPBE": "3.9e-1, 1.3e2, 9.0e4, 3.4e6", "fastest_over_slowest": "1.1e3, 2.7e2, 54, 22"}}, "sites_and_saddles_in_PBEsol": {"terrace site": {"nearest_neighbours_A": "2 Nb at 2.53, 1 Nb at 2.88, 1 Nb at 2.91", "distance_beyond_the_edge's_row_A": -3.84, "height_over_the_edge's_row_A": 1.98, "most_displaced_atom_of_the_slab": "Nb, by 0.10 Å", "adatom's_Bader_charge_e": -0.95, "adatom's_Hirshfeld_moment_muB": 0.0, "change_in_the_work_function_eV": -0.05, "atoms_around_the_adatom_A": "Pt 0.00 0.00 0.00; Nb -0.97 -1.71 -1.59; Nb 1.02 1.02 -2.09; Nb -1.82 0.97 -2.01; Nb 1.85 -1.62 -1.55; Nb 0.01 -0.75 -4.04"}, "saddle on the terrace": {"energy_over_the_terrace_site_eV": 0.561, "nearest_neighbours_A": "1 Nb at 2.48, 1 Nb at 2.49", "distance_beyond_the_edge's_row_A": -3.82, "height_over_the_edge's_row_A": 1.99, "most_displaced_atom_of_the_slab": "Nb, by 0.25 Å", "adatom's_Bader_charge_e": -0.94, "adatom's_Hirshfeld_moment_muB": 0.0, "change_in_the_work_function_eV": -0.04, "adatom's_rough_share_of_the_motion_along_the_path": 0.94, "atoms_around_the_adatom_A": "Pt 0.00 0.00 0.00; Nb 0.52 -1.78 -1.65; Nb -0.53 1.12 -2.16; Nb -2.26 -1.58 -1.53; Nb 2.27 0.96 -1.99; Nb 3.30 -1.69 -1.61; Nb -3.31 1.03 -2.11"}, "site at the brink": {"energy_over_the_terrace_site_eV": 0.137, "nearest_neighbours_A": "1 Nb at 2.53, 1 Nb at 2.55, 1 Nb at 2.86, 1 Nb at 2.89", "distance_beyond_the_edge's_row_A": -1.12, "height_over_the_edge's_row_A": 1.93, "most_displaced_atom_of_the_slab": "Nb, by 0.17 Å", "adatom's_Bader_charge_e": -0.96, "adatom's_Hirshfeld_moment_muB": 0.0, "change_in_the_work_function_eV": 0.02, "atoms_around_the_adatom_A": "Pt 0.00 0.00 0.00; Nb -0.93 -1.63 -1.69; Nb 1.01 1.09 -2.07; Nb 1.93 -1.39 -1.59; Nb -1.84 1.01 -2.00; Nb 0.06 -0.74 -4.02"}, "saddle of the descent by a hop": {"energy_over_the_terrace_site_eV": 1.235, "nearest_neighbours_A": "1 Nb at 2.47, 1 Nb at 2.48", "distance_beyond_the_edge's_row_A": 0.98, "height_over_the_edge's_row_A": 1.73, "most_displaced_atom_of_the_slab": "Nb, by 0.13 Å", "adatom's_Bader_charge_e": -0.82, "adatom's_Hirshfeld_moment_muB": 0.0, "change_in_the_work_function_eV": 0.13, "adatom's_rough_share_of_the_motion_along_the_path": 0.93, "atoms_around_the_adatom_A": "Pt 0.00 0.00 0.00; Nb 1.48 0.63 -1.87; Nb -1.54 0.62 -1.84; Nb 0.45 -1.27 -3.60; Nb 0.44 3.14 -2.26; Nb -0.47 1.37 -4.19"}, "saddle of the descent by exchange": {"energy_over_the_terrace_site_eV": 0.73, "nearest_neighbours_A": "1 Nb at 2.47, 1 Nb at 2.56, 1 Nb at 2.71, 1 Nb at 2.94", "distance_beyond_the_edge's_row_A": -0.68, "height_over_the_edge's_row_A": 0.89, "most_displaced_atom_of_the_slab": "Nb, by 1.61 Å, with its neighbours 1 Pt at 2.47, 1 Nb at 2.48, 1 Nb at 2.59 Å", "adatom's_Bader_charge_e": -1.25, "adatom's_Hirshfeld_moment_muB": 0.0, "change_in_the_work_function_eV": 0.08, "adatom's_rough_share_of_the_motion_along_the_path": 0.42, "atoms_around_the_adatom_A": "Pt 0.00 0.00 0.00; Nb 0.16 -2.39 -0.60; Nb -1.29 1.86 -1.20; Nb 1.76 1.73 -1.12; Nb 0.70 -0.15 -2.85; Nb 2.76 -0.89 -0.69; Nb -2.88 -0.75 -0.80; Nb -2.13 -0.06 -3.12; Nb -1.23 -2.79 -2.61; Nb 1.81 -2.78 -2.56"}, "site at the step's foot": {"energy_over_the_terrace_site_eV": -0.6, "nearest_neighbours_A": "1 Nb at 2.51, 1 Nb at 2.70, 1 Nb at 2.73, 1 Nb at 2.87", "distance_beyond_the_edge's_row_A": 2.59, "height_over_the_edge's_row_A": -0.17, "most_displaced_atom_of_the_slab": "Nb, by 0.15 Å", "adatom's_Bader_charge_e": -1.14, "adatom's_Hirshfeld_moment_muB": 0.0, "change_in_the_work_function_eV": 0.07, "atoms_around_the_adatom_A": "Pt 0.00 0.00 0.00; Nb 0.99 0.71 -2.20; Nb -0.91 -2.00 -1.57; Nb -0.94 2.55 -0.25; Nb -1.92 0.68 -2.03; Nb 1.84 2.45 -0.31; Nb 1.91 -1.93 -1.56"}, "saddle along the step's foot": {"energy_over_the_terrace_site_eV": -0.044, "nearest_neighbours_A": "1 Nb at 2.48, 1 Nb at 2.64, 1 Nb at 2.68", "distance_beyond_the_edge's_row_A": 2.65, "height_over_the_edge's_row_A": -0.16, "most_displaced_atom_of_the_slab": "Nb, by 0.24 Å", "adatom's_Bader_charge_e": -1.11, "adatom's_Hirshfeld_moment_muB": 0.0, "change_in_the_work_function_eV": 0.08, "adatom's_rough_share_of_the_motion_along_the_path": 0.91, "atoms_around_the_adatom_A": "Pt 0.00 0.00 0.00; Nb -0.50 0.81 -2.29; Nb 0.63 -1.98 -1.63; Nb 0.49 2.63 -0.28; Nb 2.37 0.73 -2.00; Nb -2.17 -1.87 -1.55; Nb -2.29 2.59 -0.33; Nb -3.29 0.75 -2.10"}}, "clean_surface": {"work_function_eV": {"PBEsol": 4.31, "r²SCAN+rVV10": 4.35, "RPBE": 4.05}, "largest_Hirshfeld_moment_of_an_atom_muB": {"PBEsol": 0.0, "r²SCAN+rVV10": 0.54, "RPBE": 0.13}}, "free_atom": {"moment_muB": {"PBEsol": 2.0, "r²SCAN+rVV10": 2.0, "RPBE": 2.0}, "has_fractional_occupations_in": ["PBEsol"]}, "notes_on_the_results": {"doubts": ["For the terrace site and saddle on the terrace, the program warned in r²SCAN+rVV10 that it couldn't confirm the electronic state as the lowest.", "The clean slab is magnetic in r²SCAN+rVV10 (up to 0.54 μB on an atom) and RPBE (up to 0.13 μB on an atom), but not in PBEsol. That magnetism may be an error of the functional, which its values then carry."]}, "run_times": ["r²SCAN+rVV10 relaxation of a bulk metal in the DFT code (1 atoms): 10 s on 8 vCPUs (AMD EPYC).", "r²SCAN+rVV10 relaxation of a clean slab (80 atoms): 3,319 s on 16 vCPUs (AMD EPYC).", "PBEsol relaxation of a bulk metal in the DFT code (1 atoms): 8 s on 8 vCPUs (AMD EPYC).", "PBEsol relaxation of a clean slab, 2 runs (80 atoms): 284 to 636 s each on 16 vCPUs (AMD EPYC).", "search for sites and paths on the learned potential PET-MAD-S v1.6.0 (81 atoms): 409 s on 8 vCPUs (AMD EPYC).", "PBEsol single points that steer the search in the DFT code, 6 runs (81 atoms): 17 to 30 s each on one H100.", "search for sites and paths on the learned potential PET-OMAD-S v1.0.0, corrected to the DFT points so far, 4 runs (81 atoms): 108 to 487 s each on 8 vCPUs (AMD EPYC, Intel Xeon).", "PBEsol points that settle a minimum, and its search for lower states, in the DFT code, 3 runs (81 atoms): 41 to 49 s each on one H100.", "PBEsol points that settle a saddle, and its search for lower states, in the DFT code, 5 runs (81 atoms): 42 to 49 s each on one H100.", "PBEsol single point of a clean slab, with the search for lower states, in the DFT code (80 atoms): 527 s on 16 vCPUs (AMD EPYC).", "PBEsol states of a free atom in the DFT code (1 atoms): 16 s on 8 vCPUs (AMD EPYC).", "PBEsol single points for the adatom's vibrations in the DFT code, 6 runs (81 atoms): 22 to 28 s each on one H100.", "r²SCAN+rVV10 single point of a clean slab, with the search for lower states, in the DFT code (80 atoms): 115 s on one H100.", "r²SCAN+rVV10 states of a free atom in the DFT code (1 atoms): 323 s on 8 vCPUs (AMD EPYC).", "r²SCAN+rVV10 points that settle a minimum, and its search for lower states, in the DFT code, 3 runs (81 atoms): 105 to 139 s each on one H100.", "r²SCAN+rVV10 points that settle a saddle, and its search for lower states, in the DFT code, 4 runs (81 atoms): 118 to 204 s each on one H100.", "RPBE relaxation of a bulk metal in the DFT code (1 atoms): 8 s on 8 vCPUs (AMD EPYC).", "RPBE relaxation of a clean slab, 2 runs (80 atoms): 337 to 969 s each on 16 vCPUs (AMD EPYC).", "RPBE single point of a clean slab, with the search for lower states, in the DFT code (80 atoms): 1,396 s on 16 vCPUs (AMD EPYC).", "RPBE states of a free atom in the DFT code (1 atoms): 24 s on 8 vCPUs (AMD EPYC).", "RPBE points that settle a minimum, and its search for lower states, in the DFT code, 3 runs (81 atoms): 62 to 102 s each on one H100.", "RPBE points that settle a saddle, and its search for lower states, in the DFT code, 4 runs (81 atoms): 70 to 82 s each on one H100."]}